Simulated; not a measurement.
{"material": "amorphous SiO₂/largely crystalline HfO₂ with an oxide layer of 50% Be and 50% Ce", "family": "dipole layers between amorphous silica and largely crystalline hafnia", "design": {"dopant": "Be", "codopant": "Ce", "share": 50}, "added_cations_1e14_per_cm2": {"Be": 3.63, "Ce": 3.63}, "method": "Learned potentials made this structure. NEP89 quenched the two films, and PET-MAD relaxed them, and then, with every mass set to 25 u, melted the middle of the stack at 5000 K, held it at 3200 K for 4.5 ps, cooled it to 1400 K in 9 ps and then to 100 K, and relaxed it. r²SCAN at 500 eV (PAW, Γ point, dipole correction) then relaxed it for up to 12 steps, towards 0.12 eV/Å. Atoms tagged 0 stayed where the potentials put them, and those tagged 2 moved as one body. The undoped stacks' and crystalline oxides' values were calculated beforehand in the DFT code, with the same PAW files. A threshold shift is the vacuum step of a blank, which is the same stack with a layer of HfO₂, less this stack's.", "check_against_measurements": "This method missed its check: for six elements, differences between mean shifts were 0.32 V off, where 0.25 was allowed and predicting no change gives 0.44. That supports a large change's direction, and not its size. The other quantities are unchecked. No measured shift was compared for Be. No measured shift was compared for Ce.", "limits": "There is no silicon channel, gate metal or fixed charge, and the layer was put at the interface by hand. The potentials have no explicit long-range electrostatics. PET-MAD's energies favour large dipoles more than r²SCAN's do, so it probably exaggerates differences between layers. The slab's free faces can set its gap. The melt's height is fixed by an assumed volume for each oxide, which the added thickness mostly repeats.", "note": "This is one small glass. Its step scatters from glass to glass by 0.6 to 1.2 V, depending on the layer, so only the mean of many is a prediction. A state's shares are as the DFT code divides it among the atoms, and another division would give other shares.", "zero_of_the_shifts": "The blank only adds HfO₂ to HfO₂, which should shift nothing, yet its vacuum step lies 0.26 ± 0.05 V from that of the stack with no layer, for an unknown cause. So the zero of these shifts is unsure by about that much, and those from the blank were mostly more negative than the measured ones.", "threshold_shift_of_all_cells_V": {"mean": -0.338, "standard_error": 0.061, "cells": 125, "mean_from_the_stack_with_no_layer": -0.088}, "r2SCAN": {"vacuum_step_hafnia_less_silica_eV": -0.436, "slab_gap_eV": 0.771, "highest_filled_state_shares": {"O": 0.95, "Si": 0.0, "Hf": 0.04, "Be": 0.0, "Ce": 0.0}, "lowest_empty_state_shares": {"O": 0.03, "Si": 0.0, "Hf": 0.0, "Be": 0.0, "Ce": 0.96}, "threshold_shift_V": -0.903, "largest_force_left_eV_per_angstrom": 0.835, "dopants": {"Be": {"effective_coordination_number": 3.39, "oxygen_bond_angstrom": 1.569, "share_of_its_oxygens_on_Si": 0.31, "share_of_its_oxygens_on_Hf": 0.69}, "Ce": {"effective_coordination_number": 3.6, "oxygen_bond_angstrom": 2.135, "share_of_its_oxygens_on_Si": 0.5, "share_of_its_oxygens_on_Hf": 0.5}}, "Si_O_Si_bridges": 38, "oxygens_on_one_Si": 20, "O_O_bonds": 0}, "structure_from_the_learned_potentials": {"cell_angstrom": [10.5, 10.5, 29.0], "elements": "O Si O O O O Si O O O Si O O O Si O O Si O Si O Si O O O Si O Si Si O Si Si O O O O Si O O O O O Si O O O O O Si Si Si Si O O O O O O O O Si O O Si Si Si O O Si O Si O Hf O O O Hf Hf Hf O O O Hf Hf O O O Hf Hf O O Hf O O O O Hf O O Hf Hf Hf O O O O O O Hf O Hf O O O O O Hf O Hf Hf O Hf O Hf O O O O O O Hf O Hf O O O O O Hf Hf O O O O O Be O Be O O O Ce O O O O O O Be Ce Ce O Be Ce", "tags": "10101111011001011011101010001011110111000010000100101010010000010110110022222221112212211212111112211222112221112121212121212121221122121211121111111111111111111111", "positions_angstrom": [[9.753, 10.12, 15.916], [9.276, 6.598, 8.974], [0.765, 1.695, 10.933], [2.996, 5.014, 5.257], [1.856, 2.022, 13.41], [9.847, 1.255, 13.083], [2.273, 4.951, 11.6], [1.363, 10.125, 12.6], [1.563, 6.036, 6.988], [8.717, 6.167, 10.412], [0.827, 1.184, 12.486], [9.256, 2.443, 7.542], [2.486, 1.594, 8.982], [2.537, 6.062, 16.522], [8.118, 1.306, 7.431], [7.82, 1.168, 11.448], [2.786, 4.394, 13.076], [5.619, 5.34, 8.528], [5.983, 10.185, 10.265], [4.543, 9.511, 10.437], [8.219, 2.925, 15.464], [3.418, 9.474, 7.511], [1.308, 5.396, 19.133], [8.483, 7.932, 8.456], [5.464, 6.873, 13.924], [4.455, 5.193, 5.96], [5.246, 6.572, 5.598], [1.819, 4.564, 6.325], [1.976, 3.469, 14.153], [4.248, 5.209, 7.618], [0.048, 2.221, 18.882], [1.528, 2.602, 9.824], [3.666, 5.688, 11.237], [3.259, 9.299, 14.375], [0.328, 7.123, 8.921], [9.111, 9.426, 12.113], [2.836, 9.42, 12.789], [2.468, 3.615, 10.663], [0.644, 3.569, 8.829], [4.739, 2.2, 7.674], [10.146, 8.079, 6.547], [4.772, 8.794, 6.936], [8.553, 0.348, 12.639], [6.522, 4.073, 8.009], [7.016, 1.912, 6.397], [3.622, 9.763, 9.114], [6.17, 6.789, 8.056], [5.582, 2.274, 10.68], [5.922, 2.996, 6.918], [5.887, 7.631, 6.683], [6.683, 1.128, 10.314], [8.675, 8.676, 7.03], [4.729, 7.96, 10.685], [8.685, 10.321, 7.079], [3.837, 10.19, 11.776], [0.257, 4.085, 6.222], [2.465, 3.141, 6.846], [0.898, 5.702, 11.548], [2.119, 8.528, 7.364], [7.323, 1.287, 8.846], [10.026, 3.853, 7.675], [3.101, 0.407, 6.778], [5.366, 3.873, 5.658], [7.326, 5.778, 11.18], [0.922, 7.451, 7.427], [7.107, 6.881, 13.899], [7.187, 4.409, 11.996], [9.201, 5.213, 8.076], [0.369, 0.525, 16.611], [6.031, 5.464, 10.131], [3.167, 1.871, 7.526], [7.318, 8.254, 6.193], [9.578, 2.266, 22.213], [8.223, 9.27, 23.674], [2.972, 5.766, 23.683], [8.222, 5.766, 23.675], [9.59, 5.765, 22.206], [6.921, 4.014, 23.312], [9.59, 9.267, 22.205], [6.908, 9.4, 19.952], [1.608, 8.504, 18.684], [6.594, 7.281, 18.658], [1.676, 7.516, 23.313], [6.928, 7.517, 23.305], [10.348, 5.66, 16.508], [8.164, 0.53, 21.723], [5.773, 2.268, 23.741], [2.685, 4.101, 19.721], [5.599, 9.236, 18.359], [2.914, 4.009, 21.732], [5.503, 9.404, 16.09], [1.668, 0.518, 23.32], [9.84, 3.429, 18.091], [4.224, 9.366, 19.956], [7.732, 5.555, 14.542], [5.315, 5.646, 16.411], [5.269, 2.49, 18.453], [0.52, 2.266, 23.743], [5.443, 4.014, 21.928], [6.768, 4.221, 15.65], [5.09, 5.958, 18.432], [4.338, 5.767, 22.211], [0.194, 4.014, 21.93], [5.782, 5.772, 23.733], [9.483, 9.291, 20.075], [9.452, 2.194, 20.104], [2.927, 7.518, 21.729], [5.442, 0.52, 21.929], [4.326, 2.268, 22.22], [3.729, 4.132, 17.967], [1.028, 6.743, 17.797], [4.025, 5.663, 20.087], [5.784, 9.265, 23.735], [7.418, 6.985, 12.29], [5.453, 7.518, 21.917], [4.281, 7.774, 17.705], [6.921, 0.519, 23.312], [7.125, 2.038, 19.1], [4.338, 9.268, 22.213], [8.318, 7.662, 19.628], [2.964, 2.269, 23.701], [7.773, 9.828, 15.62], [8.165, 4.007, 21.724], [8.161, 4.024, 19.302], [0.531, 5.77, 23.737], [8.934, 5.73, 20.043], [2.972, 9.269, 23.685], [1.571, 2.342, 19.295], [0.194, 0.521, 21.93], [2.913, 0.53, 21.734], [3.838, 0.112, 15.868], [0.489, 2.056, 16.161], [1.67, 4.013, 23.319], [8.215, 2.268, 23.692], [7.456, 10.164, 17.664], [0.205, 7.517, 21.92], [4.104, 2.462, 20.064], [8.178, 7.519, 21.719], [8.214, 0.319, 19.509], [9.902, 3.729, 15.952], [4.462, 0.545, 17.91], [0.53, 9.264, 23.736], [6.207, 4.35, 19.038], [4.254, 1.416, 14.635], [9.447, 7.374, 17.968], [3.719, 7.188, 11.436], [10.473, 7.418, 13.994], [9.031, 6.127, 17.121], [0.539, 4.086, 14.383], [7.586, 0.291, 13.946], [5.47, 2.806, 16.49], [4.198, 7.313, 15.508], [7.667, 8.071, 14.832], [10.29, 0.72, 18.237], [2.999, 3.532, 15.453], [8.018, 4.958, 17.327], [2.598, 7.892, 12.295], [5.418, 3.741, 14.133], [3.096, 4.594, 16.595], [2.427, 10.224, 19.35], [5.139, 3.795, 12.025], [1.922, 0.013, 16.749], [4.531, 2.832, 15.149], [0.007, 7.718, 12.221]]}, "structure_after_r2SCAN": {"cell_angstrom": [10.5, 10.5, 29.0], "elements": "O Si O O O O Si O O O Si O O O Si O O Si O Si O Si O O O Si O Si Si O Si Si O O O O Si O O O O O Si O O O O O Si Si Si Si O O O O O O O O Si O O Si Si Si O O Si O Si O Hf O O O Hf Hf Hf O O O Hf Hf O O O Hf Hf O O Hf O O O O Hf O O Hf Hf Hf O O O O O O Hf O Hf O O O O O Hf O Hf Hf O Hf O Hf O O O O O O Hf O Hf O O O O O Hf Hf O O O O O Be O Be O O O Ce O O O O O O Be Ce Ce O Be Ce", "tags": "10101111011001011011101010001011110111000010000100101010010000010110110022222221112212211212111112211222112221112121212121212121221122121211121111111111111111111111", "positions_angstrom": [[9.326, 9.624, 15.798], [9.276, 6.598, 8.974], [0.546, 1.537, 10.749], [2.996, 5.014, 5.257], [1.713, 2.008, 13.093], [9.79, 0.94, 13.042], [2.16, 4.855, 11.638], [1.37, 10.032, 12.374], [1.563, 6.036, 6.988], [8.596, 6.194, 10.396], [0.709, 1.033, 12.303], [9.256, 2.443, 7.542], [2.486, 1.594, 8.982], [1.968, 5.536, 16.598], [8.118, 1.306, 7.431], [7.944, 0.621, 11.332], [2.496, 4.493, 13.215], [5.619, 5.34, 8.528], [6.046, 9.906, 10.086], [4.578, 9.32, 10.344], [7.798, 2.701, 15.221], [3.418, 9.474, 7.511], [0.63, 4.915, 19.09], [8.483, 7.932, 8.456], [4.867, 6.763, 13.851], [4.455, 5.193, 5.96], [5.246, 6.572, 5.598], [1.819, 4.564, 6.325], [1.684, 3.32, 14.047], [4.248, 5.209, 7.618], [-0.546, 1.784, 18.741], [1.438, 2.519, 9.806], [3.569, 5.506, 11.219], [3.005, 8.992, 14.2], [0.328, 7.123, 8.921], [9.161, 8.962, 12.466], [2.799, 9.269, 12.608], [2.292, 3.446, 10.824], [0.644, 3.569, 8.829], [4.739, 2.2, 7.674], [10.146, 8.079, 6.547], [4.772, 8.794, 6.936], [8.523, -0.038, 12.693], [6.522, 4.073, 8.009], [7.016, 1.912, 6.397], [3.622, 9.763, 9.114], [6.17, 6.789, 8.056], [5.665, 1.948, 10.774], [5.922, 2.996, 6.918], [5.887, 7.631, 6.683], [6.751, 0.837, 10.282], [8.675, 8.676, 7.03], [4.622, 7.742, 10.443], [8.685, 10.321, 7.079], [3.98, 9.956, 11.755], [0.257, 4.085, 6.222], [2.465, 3.141, 6.846], [0.782, 5.643, 11.526], [2.119, 8.528, 7.364], [7.323, 1.287, 8.846], [10.026, 3.853, 7.675], [3.101, 0.407, 6.778], [5.366, 3.873, 5.658], [7.23, 5.66, 11.122], [0.922, 7.451, 7.427], [6.492, 6.671, 13.824], [7.206, 4.213, 11.83], [9.201, 5.213, 8.076], [-0.08, 0.048, 16.509], [5.921, 5.361, 10.12], [3.167, 1.871, 7.526], [7.318, 8.254, 6.193], [8.934, 1.797, 22.099], [7.579, 8.801, 23.559], [2.329, 5.296, 23.569], [7.579, 5.296, 23.561], [8.947, 5.296, 22.092], [6.278, 3.544, 23.198], [8.947, 8.798, 22.09], [6.302, 8.969, 19.815], [1.029, 8.029, 18.531], [5.957, 6.854, 18.516], [1.032, 7.046, 23.199], [6.284, 7.047, 23.19], [9.727, 5.22, 16.367], [7.521, 0.061, 21.609], [5.129, 1.799, 23.627], [2.082, 3.65, 19.599], [5.087, 8.818, 18.169], [2.271, 3.539, 21.618], [5.188, 9.203, 15.981], [1.024, 0.049, 23.206], [9.2, 2.945, 17.915], [3.627, 8.871, 19.786], [6.96, 5.279, 14.439], [4.421, 5.043, 16.23], [4.673, 2.083, 18.378], [-0.123, 1.797, 23.628], [4.8, 3.544, 21.814], [6.275, 3.864, 15.621], [4.425, 5.571, 18.263], [3.695, 5.297, 22.096], [-0.449, 3.544, 21.816], [5.139, 5.302, 23.619], [8.871, 8.822, 19.965], [8.874, 1.731, 19.974], [2.283, 7.049, 21.615], [4.799, 0.051, 21.814], [3.683, 1.798, 22.106], [3.194, 3.607, 17.901], [0.415, 6.251, 17.745], [3.396, 5.259, 19.926], [5.14, 8.795, 23.62], [6.933, 6.781, 12.251], [4.81, 7.048, 21.802], [3.75, 7.445, 17.35], [6.278, 0.05, 23.198], [6.52, 1.616, 19.054], [3.694, 8.798, 22.098], [7.688, 7.21, 19.522], [2.32, 1.8, 23.587], [7.297, 9.488, 15.533], [7.522, 3.538, 21.61], [7.521, 3.569, 19.23], [-0.112, 5.3, 23.623], [8.302, 5.274, 19.944], [2.328, 8.8, 23.57], [0.967, 1.934, 19.174], [-0.449, 0.051, 21.815], [2.27, 0.06, 21.62], [3.438, -0.291, 15.784], [0.039, 1.57, 16.012], [1.026, 3.544, 23.205], [7.571, 1.799, 23.578], [7.043, 9.74, 17.586], [-0.438, 7.048, 21.806], [3.493, 1.991, 19.969], [7.534, 7.049, 21.605], [7.648, -0.118, 19.427], [9.525, 3.268, 15.792], [3.924, 0.132, 17.837], [-0.113, 8.794, 23.622], [5.59, 3.968, 18.932], [3.803, 1.004, 14.53], [8.85, 6.897, 17.895], [3.621, 7.019, 11.25], [11.564, 7.044, 14.31], [8.434, 5.673, 17.041], [0.19, 3.78, 14.267], [7.413, 0.004, 13.86], [5.049, 2.364, 16.385], [3.214, 6.8, 15.193], [7.282, 7.748, 14.721], [9.806, 0.264, 18.107], [2.65, 3.161, 15.344], [7.346, 4.604, 17.272], [2.462, 7.795, 11.982], [5.031, 3.279, 13.983], [2.933, 4.232, 16.47], [1.878, 9.748, 19.204], [5.15, 3.539, 11.982], [1.467, -0.479, 16.642], [4.114, 2.396, 15.033], [0.146, 7.422, 12.633]]}, "run_times": ["melt and quench of 2 cells with the learned potential PET-MAD, 64 runs (164 atoms): 2,115 to 5,025 s each on 4 vCPUs (AMD EPYC, Intel Xeon).", "r²SCAN relaxation, 128 runs (164 atoms): 393 to 2,494 s each on 16 vCPUs (AMD EPYC, Intel Xeon).", "HSE06 single point, 4 runs (164 atoms): 397 to 763 s each on 16 vCPUs (AMD EPYC)."]}